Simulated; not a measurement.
{"formula": "Sr2SnSeS3", "space_group": "Ama2", "property": "band gap", "method": {"name": "HSE06, without phonons or spin–orbit coupling, but for the values that name the coupling", "program": "dft", "known_error": "In our tests on 150 semiconductors to which it gave 1 to 4 eV, HSE06 missed the measured gap by 0.3 eV on average, and was up to about 1 eV too narrow in ionic ones."}, "notes": ["The change that spin–orbit coupling makes to the gap is from HSE06 made self-consistent with it.", "Coordinates of k are in the reciprocal axes of the conventional cell."], "values": {"band_gap_eV": 3.19, "gap_type": "indirect", "valence_top_at": "zone-boundary point k = (0, 1, 0)", "conduction_bottom_at": "Γ", "least_direct_gap_eV": 3.36, "least_direct_gap_at": "Γ", "band_gap_with_spin_orbit_eV": 3.18, "least_direct_gap_with_spin_orbit_eV": 3.28}, "structure": {"cell": {"a": 9.982, "b": 10.459, "c": 7.426}, "sites": [["Sr", "4a", 0, 0, 0], ["Sr", "4b", 0.25, 0.1976, 0.4287], ["Sn", "4b", 0.25, 0.2711, 0.9441], ["Se", "4b", 0.25, 0.0567, 0.7784], ["S", "4b", 0.25, 0.4383, 0.7232], ["S", "8c", 0.0549, 0.2684, 0.1337]], "relaxed_in": "r²SCAN+rVV10", "starting_structure": "a calculated one, made by putting other elements into a structure from the Materials Project or the Crystallography Open Database and relaxing it with the learned potential PET-OMat"}, "ground_state": {"method": "r²SCAN+rVV10", "program": "dft", "energy_above_hull_meV_per_atom": 42, "band_gap_eV": 2.62, "band_gap_with_spin_orbit_eV": 2.61, "magnetic_order": "none"}, "run_times": {"this_property": ["HSE06 single point with band energies (14 atoms, 32 k-points, bands at 3 k-points): 58 s on 16 vCPUs (AMD EPYC).", "HSE06 single point (14 atoms, 16 k-points): 14 s on 16 vCPUs (AMD EPYC).", "HSE06+SOC single point (14 atoms, 16 k-points): 71 s on 16 vCPUs (AMD EPYC).", "Together these used 38 vCPU-minutes."]}}